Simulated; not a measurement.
{"formula": "YZnAl2", "space_group": "Cmcm", "property": "Bader charges", "method": {"name": "r²SCAN, with Bader's analysis of the density", "program": "our DFT code", "known_error": "In our tests on over 100 crystals, our DFT code's and VASP's mean charges of an element differed by 0.01 e in the median, and by about 0.3 e at most, in perchlorates, where our DFT code's match a calculation with all the electrons."}, "notes": ["A Bader charge is not an oxidation state: in a salt it's usually smaller, and in an alloy it also counts how the atoms share the space.", "Our own script averages the atoms' charges, and gives any maximum of the density on a bond between two like atoms of a non-metal or metalloid to those atoms.", "Electrons between the atoms, as in an electride, count as an atom's unless the density has a maximum there."], "structure": {"cell": {"a": 4.296, "b": 10.433, "c": 6.828}, "sites": [["Y", "4c", 0, 0.0815, 0.25], ["Zn", "4c", 0, 0.7921, 0.25], ["Al", "8f", 0, 0.3771, 0.0581]], "relaxed_in": "r²SCAN", "starting_structure": "a calculated one from the Alexandria database"}, "values": {"mean_charges_e": {"Y": 1.48, "Zn": -1.23, "Al": -0.13}, "mean_basin_volumes_Å3": {"Y": 16.5, "Zn": 22.1, "Al": 19.0}}, "ground_state": {"method": "r²SCAN", "program": "our DFT code", "energy_above_hull_meV_per_atom": 111, "magnetic_order": "none"}, "run_times": {"this_property": ["Our DFT code, r²SCAN single point with Bader charges (8 atoms, 576 k-points): 28 s on 4 vCPUs (Intel Xeon)."]}}